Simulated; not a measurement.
{"material": "Ga on Ga₂AsSb(110)", "family": "semiconductors under one contact", "design": {"semiconductor": "Ga2AsSb", "face": "(110)", "contact": "Ga"}, "name": "Ga on Ga₂AsSb(110)", "semiconductor": "Ga2AsSb", "semiconductor_face": "(110)", "contact": "Ga", "contact_structure": "α-gallium", "contact_space_group": "Cmce", "spin": "none, so any magnetic order is left out", "terminating_element": null, "segregated_element": null, "method": "Periodic cells of alternating semiconductor and contact, each with two interfaces and its own orientation of the contact, which takes the strain. The learned potential PET-MAD chose each cell's endings and arrangement. Our DFT code then relaxed all but the semiconductor's middle in r²SCAN (PAW, 480 eV). A barrier joins r²SCAN's Fermi level to the bulk's HSE06 band edges through the electrostatic potential in that middle, with spin–orbit coupling in the valence edge. It and the interface energy are means of the cell's two interfaces. The interface energy is against the bulk semiconductor and the strained contact, whose strain energy is the learned potential's, at the chemical potentials given, which are in the middle of any range that is left free, and against the pure element for any added atoms. That with no reservoir has each cell at the potentials that favour it least, of those that the two crystals allow with the difference between the two mixed elements held as given. A relaxation has settled once its forces are under 0.12 eV/Å and the next step promises under 0.03 eV, or once they are under 0.35 eV/Å and two steps have gained under 0.03 eV.", "check_against_measurements": {"summary": "The calculated electron barriers were compared with 84 published values, for cleanly laid metals and a few silicides on 16 semiconductors, and their difference between two semiconductors under one contact was 0.42 eV off (root mean square), or 0.38 eV without two partly finished cases. Diamond, SiC, GaN and ZnO were then set aside, as their barriers had been 0.6 to 1.2 eV off in separate checks of changing the contact, and on the other eleven it was 0.30 eV off, against 0.58 eV for predicting none, with barriers that were 0.16 eV too low on average, and nearly 0.4 eV on ZnS, ZnTe and CdTe. The difference between two contacts on one III–V crystal was worse than predicting none, and so was that between two nitrides or other such compounds on Si or Ge. On Ge, counting a later comparison, six of the seven contacts that were calculated under 0.35 eV measure 0.49 to 0.60. The ordered alloys, InAs, GaSb, AlSb, AlP, BP, BAs, BeTe, CdSe, the polar faces of CdS, compound contacts on any of these but Si and Ge, hole barriers, interface energies and the effect of changing the face are unchecked.", "properties": {"electron barrier": {"bar": "missed, with an error in a change of 0.42 eV, against a bar of 0.40 and 1.50 for predicting no change, once two partly finished cases are counted", "least_change_taken_as_resolved": "0.45 eV"}}, "failed": {"a barrier's change between two contacts on one III–V crystal": "an error in a change of 0.22 eV, against a bar of 0.40 and 0.17 for predicting no change", "a barrier's change between two nitrides or other such compounds on Si or Ge": "an error in a change of 0.36 eV, against a bar of 0.40 and 0.26 for predicting no change"}}, "notes": ["arsenic's chemical potential is against its layers as r²SCAN relaxed them, which lie much further apart than in grey arsenic", "every interface is clean and at 0 K; the search lets the outer 3 to 4 Å of each crystal mix, which for a reactive metal can take up most or all of the contact, as that may be only 11 Å thick", "the search is short and can miss the lowest arrangement, and the barriers have no image lowering or band bending", "the k-mesh is shifted to leave out the zone's centre, so states at a band's very edge aren't sampled; a negative barrier means that the Fermi level lies in the band, and its size is rough", "VASP supplied the band edges' small steps from the k-mesh to the true extrema, and the spin–orbit shift", "the two mixed elements' chemical potentials differ as the energies of formation of GaAs and GaSb do, or as nearly as the contact allows", "Ga₂AsSb is an ordered crystal, which stands for the alloy with equal parts", "a parent compound's calculated gap is 0.2 to 0.4 eV too narrow, so this crystal's is probably narrower than the real alloy's"], "caution": "Some of these results are doubtful; see the notes after them.", "electron_barrier_eV": 0.31, "hole_barrier_eV": 0.1, "hse06_band_gap_eV": 0.41, "interface_energy_J_per_m2": 0.58, "interface_energy_with_no_reservoir_J_per_m2": 0.58, "values_are": "means over the cells", "cells_without_a_result": 0, "barrier_standard_error_eV": 0.07, "barrier_standard_error_is": "from the 0.14 eV by which such a contact's cells usually scatter", "chemical_potentials_against_the_elements_eV": {"Ga": 0.0, "As": -0.83, "Sb": -0.4}, "cells": [{"contact_face": "(201)", "contact_strains_percent": [1.4, -4.8], "area_angstrom2": 74.0, "formula": "As18Ga85Sb21", "electron_barrier_eV": 0.23, "hole_barrier_eV": 0.18, "interface_energy_J_per_m2": 0.58, "k_mesh": [4, 4, 1], "largest_force_eV_per_angstrom": 0.088, "relaxation_settled": true, "thickest_mixed_layer_angstrom": 0.0, "contact_atoms": 46, "contact_atoms_over_3.6_angstrom_from_the_semiconductors": 33, "structure_from_the_learned_potential": {"lattice_angstrom": [[4.176, 5.905, 0.0], [-8.351, 5.905, 0.0], [-1.308, 4.536, 39.579]], "species": ["Ga", "Ga", "Ga", "Ga", "Ga", "Ga", "Ga", "Ga", "Ga", "Ga", "Ga", "Ga", "Ga", "Ga", "Ga", "Sb", "Sb", "Sb", "Ga", "As", "As", "As", "Ga", "Ga", "Ga", "Ga", "Ga", "Ga", "Sb", "Sb", "Sb", "As", "Ga", "As", "Ga", "As", "Ga", "Ga", "Sb", "Ga", "Sb", "Ga", "Sb", "As", "Ga", "As", "Ga", "As", "Ga", "Ga", "Sb", "Ga", "Sb", "Ga", "Sb", "As", "Ga", "As", "Ga", "As", "Ga", "Ga", "Sb", "Ga", "Sb", "Ga", "Sb", "As", "As", "As", "Ga", "Ga", "Ga", "Ga", "Ga", "Ga", "Sb", "Sb", "Sb", "As", "As", "As", "Ga", "Ga", "Ga", "Ga", "Ga", "Sb", "Ga", "Sb", "Sb", "Ga", "Ga", "Ga", "Ga", "Ga", "Ga", "Ga", "Ga", "Ga", "Ga", "Ga", "Ga", "Ga", "Ga", "Ga", "Ga", "Ga", "Ga", "Ga", "Ga", "Ga", "Ga", "Ga", "Ga", "Ga", "Ga", "Ga", "Ga", "Ga", "Ga", "Ga", "Ga", "Ga"], "cartesian_positions_angstrom": [[0.557, 8.429, -15.417], [-5.357, 8.571, -15.81], [1.805, 6.182, -15.218], [-4.442, 6.171, -15.686], [-7.983, 6.438, -15.268], [-1.613, 6.34, -14.81], [-3.226, 9.86, -14.956], [-1.527, 2.956, -13.813], [3.051, 4.584, -13.546], [-3.641, 4.646, -13.75], [-1.46, 8.72, -13.777], [0.28, 4.772, -13.508], [1.306, 2.426, -13.878], [-4.089, 5.765, -11.55], [-4.325, 11.564, -11.424], [-6.328, 7.186, -11.589], [2.138, 7.501, -11.517], [-2.059, 7.498, -11.491], [0.031, 5.936, -11.345], [-4.148, 4.5, -9.386], [-4.229, 10.268, -9.344], [0.05, 4.457, -9.36], [-6.293, 8.86, -9.478], [-2.06, 3.14, -9.409], [-2.064, 9.034, -9.383], [-4.207, 11.694, -7.3], [-4.169, 5.836, -7.291], [0.027, 5.823, -7.282], [2.098, 7.419, -7.335], [-2.067, 7.397, -7.321], [-6.29, 7.363, -7.32], [-4.176, 4.429, -5.22], [-2.088, 8.96, -5.22], [-4.176, 10.334, -5.22], [2.088, 3.055, -5.22], [0.0, 4.429, -5.22], [-2.088, 3.055, -5.22], [-4.176, 5.803, -3.132], [-2.088, 7.381, -3.132], [-4.176, 11.708, -3.132], [-6.264, 7.381, -3.132], [0.0, 5.803, -3.132], [2.088, 7.381, -3.132], [-4.176, 4.429, -1.044], [-2.088, 8.96, -1.044], [-4.176, 10.334, -1.044], [2.088, 3.055, -1.044], [0.0, 4.429, -1.044], [-2.088, 3.055, -1.044], [-4.176, 5.803, 1.044], [-2.088, 7.381, 1.044], [-4.176, 11.708, 1.044], [-6.264, 7.381, 1.044], [0.0, 5.803, 1.044], [2.088, 7.381, 1.044], [-4.176, 4.429, 3.132], [-2.088, 8.96, 3.132], [-4.176, 10.334, 3.132], [2.088, 3.055, 3.132], [0.0, 4.429, 3.132], [-2.088, 3.055, 3.132], [-4.176, 5.803, 5.22], [-2.088, 7.381, 5.22], [-4.176, 11.708, 5.22], [-6.264, 7.381, 5.22], [0.0, 5.803, 5.22], [2.088, 7.381, 5.22], [-4.182, 10.316, 7.283], [-0.002, 4.418, 7.285], [-4.173, 4.437, 7.306], [-2.093, 3.052, 7.311], [-2.081, 8.954, 7.324], [-6.27, 8.942, 7.324], [-4.163, 5.834, 9.382], [-4.204, 11.682, 9.355], [0.001, 5.8, 9.347], [2.08, 7.388, 9.406], [-6.291, 7.355, 9.422], [-2.066, 7.404, 9.442], [-4.203, 10.26, 11.391], [-4.15, 4.524, 11.49], [-0.007, 4.423, 11.409], [-2.105, 3.097, 11.489], [-2.039, 9.018, 11.536], [-6.305, 8.908, 11.544], [-4.255, 11.566, 13.45], [-0.059, 5.834, 13.422], [2.084, 7.34, 13.523], [-4.096, 5.839, 13.638], [-2.042, 7.539, 13.704], [-6.328, 7.278, 13.671], [-3.622, 4.563, 15.701], [-4.601, 10.255, 15.55], [-0.136, 4.555, 15.525], [-1.837, 2.696, 15.833], [1.229, 2.36, 16.012], [-0.85, 8.299, 16.095], [-3.225, 8.916, 17.053], [3.513, 6.525, 17.026], [-3.078, 6.367, 17.432], [-6.182, 6.781, 17.887], [0.045, 6.373, 17.418], [-5.225, 4.39, 17.965], [1.851, 4.474, 17.414], [-4.305, 8.064, 19.348], [-2.161, 2.262, 18.414], [-1.617, 4.683, 18.741], [-3.461, 10.506, 19.321], [-0.22, 8.364, 19.642], [-6.752, 8.658, 19.726], [-2.157, 6.849, 20.1], [-0.227, 1.003, 19.642], [-5.368, 4.596, 20.756], [0.699, 5.089, 19.814], [1.716, 6.97, 21.043], [-4.343, 6.627, 21.628], [-1.483, 4.752, 21.53], [-3.404, 10.632, 22.11], [-3.409, 3.241, 22.08], [-5.277, 8.933, 21.974], [-2.15, 6.892, 22.951], [-0.098, 1.153, 22.36], [0.64, 3.663, 22.388], [-1.508, 9.25, 23.3]]}, "structure_relaxed_in_r2scan": {"lattice_angstrom": [[4.176, 5.905, 0.0], [-8.351, 5.905, 0.0], [-1.148, 4.487, 39.489]], "species": ["Ga", "Ga", "Ga", "Ga", "Ga", "Ga", "Ga", "Ga", "Ga", "Ga", "Ga", "Ga", "Ga", "Ga", "Ga", "Sb", "Sb", "Sb", "Ga", "As", "As", "As", "Ga", "Ga", "Ga", "Ga", "Ga", "Ga", "Sb", "Sb", "Sb", "As", "Ga", "As", "Ga", "As", "Ga", "Ga", "Sb", "Ga", "Sb", "Ga", "Sb", "As", "Ga", "As", "Ga", "As", "Ga", "Ga", "Sb", "Ga", "Sb", "Ga", "Sb", "As", "Ga", "As", "Ga", "As", "Ga", "Ga", "Sb", "Ga", "Sb", "Ga", "Sb", "As", "As", "As", "Ga", "Ga", "Ga", "Ga", "Ga", "Ga", "Sb", "Sb", "Sb", "As", "As", "As", "Ga", "Ga", "Ga", "Ga", "Ga", "Sb", "Ga", "Sb", "Sb", "Ga", "Ga", "Ga", "Ga", "Ga", "Ga", "Ga", "Ga", "Ga", "Ga", "Ga", "Ga", "Ga", "Ga", "Ga", "Ga", "Ga", "Ga", "Ga", "Ga", "Ga", "Ga", "Ga", "Ga", "Ga", "Ga", "Ga", "Ga", "Ga", "Ga", "Ga", "Ga", "Ga"], "cartesian_positions_angstrom": [[0.533, 8.388, -15.393], [-5.395, 8.5, -15.781], [1.781, 6.147, -15.193], [-4.382, 6.181, -15.664], [-8.037, 6.474, -15.252], [-1.537, 6.393, -14.816], [-3.266, 9.889, -14.982], [-1.533, 2.987, -13.779], [3.019, 4.543, -13.515], [-3.615, 4.607, -13.754], [-1.504, 8.751, -13.776], [0.282, 4.773, -13.493], [1.273, 2.435, -13.858], [-4.069, 5.774, -11.559], [-4.304, 11.545, -11.416], [-6.326, 7.19, -11.593], [2.149, 7.491, -11.532], [-2.051, 7.52, -11.482], [0.026, 5.93, -11.347], [-4.133, 4.508, -9.391], [-4.225, 10.265, -9.32], [0.06, 4.465, -9.353], [-6.291, 8.864, -9.474], [-2.044, 3.142, -9.42], [-2.054, 9.051, -9.375], [-4.206, 11.699, -7.29], [-4.16, 5.836, -7.29], [0.032, 5.817, -7.277], [2.098, 7.421, -7.341], [-2.058, 7.404, -7.328], [-6.283, 7.362, -7.327], [-4.176, 4.429, -5.22], [-2.088, 8.96, -5.22], [-4.176, 10.334, -5.22], [2.088, 3.055, -5.22], [0.0, 4.429, -5.22], [-2.088, 3.055, -5.22], [-4.176, 5.803, -3.132], [-2.088, 7.381, -3.132], [-4.176, 11.708, -3.132], [-6.264, 7.381, -3.132], [0.0, 5.803, -3.132], [2.088, 7.381, -3.132], [-4.176, 4.429, -1.044], [-2.088, 8.96, -1.044], [-4.176, 10.334, -1.044], [2.088, 3.055, -1.044], [0.0, 4.429, -1.044], [-2.088, 3.055, -1.044], [-4.176, 5.803, 1.044], [-2.088, 7.381, 1.044], [-4.176, 11.708, 1.044], [-6.264, 7.381, 1.044], [0.0, 5.803, 1.044], [2.088, 7.381, 1.044], [-4.176, 4.429, 3.132], [-2.088, 8.96, 3.132], [-4.176, 10.334, 3.132], [2.088, 3.055, 3.132], [0.0, 4.429, 3.132], [-2.088, 3.055, 3.132], [-4.176, 5.803, 5.22], [-2.088, 7.381, 5.22], [-4.176, 11.708, 5.22], [-6.264, 7.381, 5.22], [0.0, 5.803, 5.22], [2.088, 7.381, 5.22], [-4.181, 10.319, 7.287], [-0.001, 4.419, 7.278], [-4.168, 4.443, 7.305], [-2.092, 3.051, 7.312], [-2.078, 8.955, 7.329], [-6.272, 8.94, 7.331], [-4.154, 5.84, 9.378], [-4.202, 11.685, 9.358], [0.004, 5.794, 9.34], [2.079, 7.388, 9.409], [-6.285, 7.357, 9.435], [-2.056, 7.409, 9.451], [-4.196, 10.253, 11.384], [-4.138, 4.536, 11.484], [-0.004, 4.42, 11.407], [-2.107, 3.099, 11.49], [-2.023, 9.033, 11.537], [-6.301, 8.906, 11.561], [-4.244, 11.547, 13.459], [-0.066, 5.816, 13.432], [2.087, 7.312, 13.502], [-4.078, 5.858, 13.641], [-2.026, 7.574, 13.716], [-6.328, 7.285, 13.7], [-3.58, 4.564, 15.689], [-4.602, 10.227, 15.574], [-0.233, 4.546, 15.552], [-1.885, 2.649, 15.805], [1.199, 2.363, 16.038], [-0.823, 8.346, 16.074], [-3.212, 8.874, 17.06], [3.432, 6.508, 17.051], [-3.226, 6.345, 17.483], [-6.266, 6.767, 17.929], [0.047, 6.425, 17.418], [-5.247, 4.412, 17.986], [1.782, 4.484, 17.423], [-4.344, 8.072, 19.344], [-2.17, 2.306, 18.419], [-1.625, 4.701, 18.667], [-3.488, 10.5, 19.315], [-0.198, 8.318, 19.672], [-6.804, 8.66, 19.689], [-2.153, 6.867, 20.08], [-0.268, 1.01, 19.64], [-5.325, 4.56, 20.702], [0.664, 5.096, 19.868], [1.729, 6.949, 21.058], [-4.347, 6.614, 21.549], [-1.497, 4.753, 21.473], [-3.328, 10.624, 22.055], [-3.362, 3.222, 22.019], [-5.226, 8.944, 21.916], [-2.13, 6.88, 22.948], [0.027, 1.166, 22.281], [0.718, 3.75, 22.345], [-1.413, 9.198, 23.214]]}}, {"contact_face": "(021)", "contact_strains_percent": [-0.0, -6.5], "area_angstrom2": 98.6, "formula": "As24Ga115Sb24", "electron_barrier_eV": 0.32, "hole_barrier_eV": 0.1, "interface_energy_J_per_m2": 0.6, "k_mesh": [4, 2, 1], "largest_force_eV_per_angstrom": 0.052, "relaxation_settled": true, "thickest_mixed_layer_angstrom": 0.0, "contact_atoms": 66, "contact_atoms_over_3.6_angstrom_from_the_semiconductors": 48, "structure_from_the_learned_potential": {"lattice_angstrom": [[8.351, 0.0, 0.0], [0.0, 11.811, 0.0], [1.869, 1.256, 38.701]], "species": ["Ga", "Ga", "Ga", "Ga", "Ga", "Ga", "Ga", "Ga", "Ga", "Ga", "Ga", "Ga", "Ga", "Ga", "Ga", "Ga", "Ga", "Ga", "Ga", "Ga", "Ga", "Ga", "Ga", "Sb", "Sb", "Sb", "Sb", "Ga", "Ga", "As", "As", "As", "As", "Ga", "Ga", "Ga", "Ga", "Ga", "Ga", "Ga", "Ga", "Sb", "Sb", "Sb", "Sb", "As", "Ga", "As", "Ga", "As", "Ga", "As", "Ga", "Ga", "Sb", "Ga", "Sb", "Ga", "Sb", "Ga", "Sb", "As", "Ga", "As", "Ga", "As", "Ga", "As", "Ga", "Ga", "Sb", "Ga", "Sb", "Ga", "Sb", "Ga", "Sb", "As", "Ga", "As", "Ga", "As", "Ga", "As", "Ga", "Ga", "Sb", "Ga", "Sb", "Ga", "Sb", "Ga", "Sb", "As", "As", "As", "As", "Ga", "Ga", "Ga", "Ga", "Ga", "Ga", "Sb", "Sb", "Ga", "Ga", "Sb", "Sb", "As", "As", "As", "Ga", "As", "Ga", "Ga", "Ga", "Ga", "Ga", "Ga", "Ga", "Ga", "Ga", "Ga", "Ga", "Ga", "Ga", "Ga", "Ga", "Ga", "Ga", "Ga", "Ga", "Ga", "Ga", "Ga", "Ga", "Ga", "Ga", "Ga", "Ga", "Ga", "Ga", "Ga", "Ga", "Ga", "Ga", "Ga", "Ga", "Ga", "Ga", "Ga", "Ga", "Ga", "Ga", "Ga", "Ga", "Ga", "Ga", "Ga", "Ga", "Ga", "Ga"], "cartesian_positions_angstrom": [[1.188, 10.776, -17.692], [5.555, 10.866, -17.158], [3.657, 4.941, -17.281], [6.818, 4.884, -17.322], [1.12, 0.963, -15.488], [4.141, 0.653, -15.447], [6.893, 0.75, -15.408], [3.992, 6.427, -15.205], [1.932, 4.578, -15.133], [6.17, 4.647, -14.945], [0.26, 8.107, -14.892], [2.431, 10.436, -15.269], [6.398, 9.89, -14.831], [6.323, 7.214, -14.19], [8.359, 5.448, -13.835], [2.667, 8.203, -13.976], [2.68, 2.36, -13.982], [0.213, 10.71, -13.859], [5.509, 2.364, -13.926], [4.342, 10.246, -13.446], [4.032, 4.48, -13.406], [0.044, 11.699, -11.566], [8.342, 5.882, -11.393], [6.178, 7.379, -11.515], [2.137, 1.476, -11.536], [2.122, 7.443, -11.475], [6.25, 1.448, -11.544], [4.178, 11.635, -11.392], [4.124, 5.751, -11.288], [0.014, 4.438, -9.387], [8.356, 10.383, -9.428], [4.178, 10.368, -9.294], [4.184, 4.399, -9.271], [2.098, 3.061, -9.426], [6.259, 9.027, -9.433], [6.278, 3.057, -9.449], [2.098, 9.025, -9.392], [0.002, 5.8, -7.304], [8.346, 11.707, -7.31], [4.181, 11.749, -7.258], [4.182, 5.83, -7.266], [6.278, 7.4, -7.348], [2.081, 7.393, -7.326], [6.279, 1.494, -7.327], [2.074, 1.481, -7.323], [0.0, 10.334, -5.22], [6.264, 8.96, -5.22], [0.0, 4.429, -5.22], [6.264, 3.055, -5.22], [4.176, 10.334, -5.22], [2.088, 8.96, -5.22], [4.176, 4.429, -5.22], [2.088, 3.055, -5.22], [0.0, 11.708, -3.132], [6.264, 7.381, -3.132], [0.0, 5.803, -3.132], [6.264, 1.476, -3.132], [4.176, 11.708, -3.132], [2.088, 7.381, -3.132], [4.176, 5.803, -3.132], [2.088, 1.476, -3.132], [0.0, 10.334, -1.044], [6.264, 8.96, -1.044], [0.0, 4.429, -1.044], [6.264, 3.055, -1.044], [4.176, 10.334, -1.044], [2.088, 8.96, -1.044], [4.176, 4.429, -1.044], [2.088, 3.055, -1.044], [0.0, 11.708, 1.044], [6.264, 7.381, 1.044], [0.0, 5.803, 1.044], [6.264, 1.476, 1.044], [4.176, 11.708, 1.044], [2.088, 7.381, 1.044], [4.176, 5.803, 1.044], [2.088, 1.476, 1.044], [0.0, 10.334, 3.132], [6.264, 8.96, 3.132], [0.0, 4.429, 3.132], [6.264, 3.055, 3.132], [4.176, 10.334, 3.132], [2.088, 8.96, 3.132], [4.176, 4.429, 3.132], [2.088, 3.055, 3.132], [0.0, 11.708, 5.22], [6.264, 7.381, 5.22], [0.0, 5.803, 5.22], [6.264, 1.476, 5.22], [4.176, 11.708, 5.22], [2.088, 7.381, 5.22], [4.176, 5.803, 5.22], [2.088, 1.476, 5.22], [4.176, 4.382, 7.258], [-0.001, 4.382, 7.255], [8.344, 10.364, 7.318], [4.174, 10.374, 7.324], [2.087, 9.0, 7.293], [6.254, 8.991, 7.301], [6.263, 3.004, 7.348], [2.09, 3.006, 7.345], [4.155, 5.814, 9.257], [-0.011, 5.843, 9.231], [2.081, 7.384, 9.333], [6.244, 7.373, 9.342], [0.006, 11.703, 9.452], [4.174, 11.705, 9.472], [6.268, 1.481, 9.519], [2.088, 1.487, 9.512], [4.142, 4.525, 11.338], [-0.006, 4.553, 11.304], [0.018, 10.192, 11.453], [2.095, 8.795, 11.53], [4.184, 10.195, 11.484], [6.27, 8.801, 11.531], [6.247, 3.215, 11.505], [2.044, 3.149, 11.562], [4.261, 6.006, 13.342], [0.048, 5.986, 13.328], [2.246, 7.524, 13.641], [6.377, 7.475, 13.634], [8.3, 10.984, 13.789], [4.228, 10.824, 13.891], [6.225, 2.662, 13.887], [1.866, 2.383, 13.892], [6.377, 12.086, 14.926], [1.953, -0.295, 15.18], [4.085, 3.887, 14.973], [0.464, 8.75, 15.143], [1.928, 5.139, 14.829], [6.383, 5.187, 15.037], [4.012, 1.371, 14.952], [6.143, 9.405, 15.298], [3.459, 8.872, 15.468], [8.338, 3.286, 15.351], [1.064, 4.898, 17.219], [4.45, 4.706, 17.304], [3.049, 10.567, 17.458], [6.727, 10.916, 17.357], [3.309, 1.422, 17.356], [7.126, 1.756, 17.045], [4.57, 7.454, 17.334], [0.599, 7.489, 17.348], [6.888, 5.884, 17.465], [2.802, 6.033, 18.761], [0.791, 0.159, 17.681], [4.919, 0.024, 18.871], [1.457, 2.757, 18.495], [5.308, 2.758, 18.705], [2.39, 8.622, 18.854], [6.652, 8.564, 18.338], [3.183, 2.676, 20.49], [7.624, 2.027, 19.72], [4.753, 8.238, 20.139], [0.128, 8.295, 20.119], [5.218, 10.658, 21.14], [0.944, 10.9, 20.008], [7.11, 4.815, 19.759], [2.887, 5.348, 21.185], [0.813, 3.578, 21.229], [5.404, 3.544, 21.372], [2.686, 9.352, 21.394], [7.323, 9.459, 22.04]]}, "structure_relaxed_in_r2scan": {"lattice_angstrom": [[8.351, 0.0, 0.0], [0.0, 11.811, 0.0], [1.868, 1.311, 38.758]], "species": ["Ga", "Ga", "Ga", "Ga", "Ga", "Ga", "Ga", "Ga", "Ga", "Ga", "Ga", "Ga", "Ga", "Ga", "Ga", "Ga", "Ga", "Ga", "Ga", "Ga", "Ga", "Ga", "Ga", "Sb", "Sb", "Sb", "Sb", "Ga", "Ga", "As", "As", "As", "As", "Ga", "Ga", "Ga", "Ga", "Ga", "Ga", "Ga", "Ga", "Sb", "Sb", "Sb", "Sb", "As", "Ga", "As", "Ga", "As", "Ga", "As", "Ga", "Ga", "Sb", "Ga", "Sb", "Ga", "Sb", "Ga", "Sb", "As", "Ga", "As", "Ga", "As", "Ga", "As", "Ga", "Ga", "Sb", "Ga", "Sb", "Ga", "Sb", "Ga", "Sb", "As", "Ga", "As", "Ga", "As", "Ga", "As", "Ga", "Ga", "Sb", "Ga", "Sb", "Ga", "Sb", "Ga", "Sb", "As", "As", "As", "As", "Ga", "Ga", "Ga", "Ga", "Ga", "Ga", "Sb", "Sb", "Ga", "Ga", "Sb", "Sb", "As", "As", "As", "Ga", "As", "Ga", "Ga", "Ga", "Ga", "Ga", "Ga", "Ga", "Ga", "Ga", "Ga", "Ga", "Ga", "Ga", "Ga", "Ga", "Ga", "Ga", "Ga", "Ga", "Ga", "Ga", "Ga", "Ga", "Ga", "Ga", "Ga", "Ga", "Ga", "Ga", "Ga", "Ga", "Ga", "Ga", "Ga", "Ga", "Ga", "Ga", "Ga", "Ga", "Ga", "Ga", "Ga", "Ga", "Ga", "Ga", "Ga", "Ga", "Ga", "Ga"], "cartesian_positions_angstrom": [[1.14, 10.725, -17.677], [5.488, 10.876, -17.168], [3.619, 4.913, -17.31], [6.856, 4.852, -17.33], [1.105, 0.97, -15.435], [4.102, 0.666, -15.428], [6.88, 0.719, -15.429], [4.032, 6.373, -15.203], [1.927, 4.646, -15.152], [6.177, 4.658, -14.958], [0.299, 8.065, -14.908], [2.396, 10.404, -15.289], [6.379, 9.872, -14.851], [6.324, 7.247, -14.162], [8.342, 5.442, -13.851], [2.712, 8.151, -13.98], [2.658, 2.394, -13.978], [0.182, 10.692, -13.863], [5.538, 2.381, -13.942], [4.31, 10.255, -13.462], [4.021, 4.463, -13.366], [0.033, 11.693, -11.565], [8.357, 5.887, -11.4], [6.177, 7.383, -11.489], [2.126, 1.473, -11.546], [2.128, 7.462, -11.462], [6.239, 1.454, -11.557], [4.174, 11.63, -11.393], [4.128, 5.765, -11.265], [0.014, 4.441, -9.393], [8.355, 10.386, -9.421], [4.181, 10.38, -9.286], [4.176, 4.394, -9.265], [2.092, 3.059, -9.434], [6.259, 9.039, -9.417], [6.277, 3.065, -9.458], [2.103, 9.043, -9.384], [0.001, 5.799, -7.302], [8.345, 11.71, -7.303], [4.184, 11.76, -7.249], [4.179, 5.834, -7.26], [6.279, 7.397, -7.348], [2.076, 7.394, -7.331], [6.282, 1.501, -7.335], [2.072, 1.483, -7.328], [0.0, 10.334, -5.22], [6.264, 8.96, -5.22], [0.0, 4.429, -5.22], [6.264, 3.055, -5.22], [4.176, 10.334, -5.22], [2.088, 8.96, -5.22], [4.176, 4.429, -5.22], [2.088, 3.055, -5.22], [0.0, 11.708, -3.132], [6.264, 7.381, -3.132], [0.0, 5.803, -3.132], [6.264, 1.476, -3.132], [4.176, 11.708, -3.132], [2.088, 7.381, -3.132], [4.176, 5.803, -3.132], [2.088, 1.476, -3.132], [0.0, 10.334, -1.044], [6.264, 8.96, -1.044], [0.0, 4.429, -1.044], [6.264, 3.055, -1.044], [4.176, 10.334, -1.044], [2.088, 8.96, -1.044], [4.176, 4.429, -1.044], [2.088, 3.055, -1.044], [0.0, 11.708, 1.044], [6.264, 7.381, 1.044], [0.0, 5.803, 1.044], [6.264, 1.476, 1.044], [4.176, 11.708, 1.044], [2.088, 7.381, 1.044], [4.176, 5.803, 1.044], [2.088, 1.476, 1.044], [0.0, 10.334, 3.132], [6.264, 8.96, 3.132], [0.0, 4.429, 3.132], [6.264, 3.055, 3.132], [4.176, 10.334, 3.132], [2.088, 8.96, 3.132], [4.176, 4.429, 3.132], [2.088, 3.055, 3.132], [0.0, 11.708, 5.22], [6.264, 7.381, 5.22], [0.0, 5.803, 5.22], [6.264, 1.476, 5.22], [4.176, 11.708, 5.22], [2.088, 7.381, 5.22], [4.176, 5.803, 5.22], [2.088, 1.476, 5.22], [4.175, 4.38, 7.252], [-0.002, 4.378, 7.255], [8.344, 10.353, 7.309], [4.176, 10.363, 7.318], [2.087, 8.996, 7.297], [6.256, 8.985, 7.304], [6.261, 3.003, 7.351], [2.088, 3.006, 7.341], [4.16, 5.81, 9.247], [-0.007, 5.83, 9.234], [2.081, 7.378, 9.343], [6.25, 7.37, 9.355], [0.002, 11.694, 9.416], [4.174, 11.709, 9.434], [6.272, 1.472, 9.52], [2.082, 1.47, 9.492], [4.153, 4.485, 11.306], [0.015, 4.532, 11.316], [0.011, 10.221, 11.445], [2.081, 8.799, 11.534], [4.17, 10.201, 11.444], [6.263, 8.817, 11.539], [6.27, 3.175, 11.54], [2.067, 3.088, 11.571], [4.218, 5.988, 13.278], [0.052, 6.017, 13.308], [2.232, 7.522, 13.664], [6.323, 7.442, 13.633], [8.321, 11.198, 13.71], [4.209, 10.84, 13.83], [6.254, 2.656, 13.96], [1.848, 2.305, 13.891], [6.309, 11.993, 14.914], [1.976, -0.416, 15.182], [4.06, 3.893, 14.929], [0.461, 8.842, 15.16], [1.941, 5.189, 14.857], [6.398, 5.185, 15.035], [4.006, 1.393, 15.029], [6.136, 9.35, 15.307], [3.444, 8.89, 15.436], [8.389, 3.311, 15.331], [1.051, 4.893, 17.25], [4.501, 4.726, 17.271], [3.044, 10.585, 17.506], [6.749, 10.898, 17.347], [3.315, 1.398, 17.436], [7.095, 1.73, 16.984], [4.591, 7.463, 17.31], [0.597, 7.523, 17.358], [6.913, 5.874, 17.482], [2.824, 6.004, 18.758], [0.774, 0.114, 17.727], [4.966, 0.008, 18.899], [1.403, 2.736, 18.544], [5.32, 2.788, 18.72], [2.394, 8.607, 18.849], [6.644, 8.568, 18.415], [3.2, 2.671, 20.468], [7.596, 2.04, 19.745], [4.723, 8.275, 20.147], [0.155, 8.318, 20.159], [5.174, 10.694, 21.162], [0.861, 10.976, 20.077], [7.147, 4.88, 19.794], [2.914, 5.365, 21.205], [0.843, 3.598, 21.256], [5.433, 3.585, 21.394], [2.588, 9.322, 21.399], [7.257, 9.504, 22.05]]}}, {"contact_face": "(131)", "contact_strains_percent": [1.7, -6.1], "area_angstrom2": 74.0, "formula": "As15Ga90Sb18", "electron_barrier_eV": 0.31, "hole_barrier_eV": 0.1, "interface_energy_J_per_m2": 0.61, "k_mesh": [4, 4, 1], "largest_force_eV_per_angstrom": 0.058, "relaxation_settled": true, "thickest_mixed_layer_angstrom": 0.0, "contact_atoms": 54, "contact_atoms_over_3.6_angstrom_from_the_semiconductors": 37, "structure_from_the_learned_potential": {"lattice_angstrom": [[-4.176, 5.905, 0.0], [-8.351, -5.905, 0.0], [-3.723, 0.282, 38.54]], "species": ["Ga", "Ga", "Ga", "Ga", "Ga", "Ga", "Ga", "Ga", "Ga", "Ga", "Ga", "Ga", "Ga", "Ga", "Ga", "Ga", "Sb", "Sb", "Ga", "Ga", "Ga", "Sb", "As", "As", "As", "Ga", "Ga", "Ga", "Ga", "Ga", "Ga", "Sb", "Sb", "Sb", "As", "Ga", "As", "Ga", "As", "Ga", "Ga", "Sb", "Ga", "Sb", "Ga", "Sb", "As", "Ga", "As", "Ga", "As", "Ga", "Ga", "Sb", "Ga", "Sb", "Ga", "Sb", "As", "Ga", "As", "Ga", "As", "Ga", "Ga", "Sb", "Ga", "Sb", "Ga", "Sb", "As", "As", "As", "Ga", "Ga", "Ga", "Ga", "Ga", "Ga", "Sb", "Sb", "Sb", "Ga", "Ga", "Ga", "Ga", "Ga", "Ga", "Ga", "Ga", "Ga", "Ga", "Ga", "Ga", "Ga", "Ga", "Ga", "Ga", "Ga", "Ga", "Ga", "Ga", "Ga", "Ga", "Ga", "Ga", "Ga", "Ga", "Ga", "Ga", "Ga", "Ga", "Ga", "Ga", "Ga", "Ga", "Ga", "Ga", "Ga", "Ga", "Ga", "Ga", "Ga"], "cartesian_positions_angstrom": [[-9.397, 2.063, -18.052], [-1.578, 2.73, -18.637], [-10.59, 1.033, -15.983], [-8.303, 2.508, -15.434], [-4.57, 2.676, -15.33], [-3.554, 0.307, -15.355], [-8.331, -3.051, -15.16], [-6.407, 0.742, -15.331], [-0.665, 0.356, -15.372], [-9.939, -0.919, -14.393], [-2.275, 2.416, -14.066], [-7.385, -0.92, -13.704], [-6.13, -3.114, -13.807], [-4.178, 4.602, -13.602], [-6.362, 3.038, -13.572], [-4.214, -1.33, -13.547], [-10.415, 1.422, -11.562], [-2.115, 1.494, -11.57], [-8.293, -0.139, -11.468], [-4.206, 5.778, -11.432], [-4.18, -0.113, -11.395], [-6.241, 1.515, -11.441], [-8.334, -1.495, -9.398], [-4.183, -1.466, -9.334], [-4.173, 4.465, -9.341], [-6.244, -2.871, -9.449], [-2.096, 3.082, -9.452], [-6.259, 3.106, -9.364], [-8.346, -0.108, -7.311], [-4.179, -0.084, -7.278], [-4.175, 5.829, -7.276], [-2.091, 1.497, -7.342], [-10.429, 1.481, -7.328], [-6.266, 1.484, -7.308], [-8.351, -1.476, -5.22], [-10.439, -2.85, -5.22], [-4.176, -1.476, -5.22], [-6.264, -2.85, -5.22], [-4.176, 4.429, -5.22], [-6.264, 3.055, -5.22], [-8.351, -0.103, -3.132], [-2.088, 1.476, -3.132], [-4.176, -0.103, -3.132], [-10.439, 1.476, -3.132], [-4.176, 5.803, -3.132], [-6.264, 1.476, -3.132], [-8.351, -1.476, -1.044], [-10.439, -2.85, -1.044], [-4.176, -1.476, -1.044], [-6.264, -2.85, -1.044], [-4.176, 4.429, -1.044], [-6.264, 3.055, -1.044], [-8.351, -0.103, 1.044], [-2.088, 1.476, 1.044], [-4.176, -0.103, 1.044], [-10.439, 1.476, 1.044], [-4.176, 5.803, 1.044], [-6.264, 1.476, 1.044], [-8.351, -1.476, 3.132], [-10.439, -2.85, 3.132], [-4.176, -1.476, 3.132], [-6.264, -2.85, 3.132], [-4.176, 4.429, 3.132], [-6.264, 3.055, 3.132], [-8.351, -0.103, 5.22], [-2.088, 1.476, 5.22], [-4.176, -0.103, 5.22], [-10.439, 1.476, 5.22], [-4.176, 5.803, 5.22], [-6.264, 1.476, 5.22], [-8.344, -1.544, 7.22], [-4.184, -1.459, 7.287], [-4.191, 4.467, 7.318], [-6.279, 3.088, 7.301], [-2.114, 3.072, 7.308], [-6.237, -2.883, 7.354], [-4.139, -0.076, 9.343], [-8.364, -0.263, 9.292], [-4.234, 5.783, 9.459], [-6.303, 1.408, 9.327], [-10.415, 1.396, 9.472], [-2.084, 1.555, 9.451], [-4.229, -1.186, 11.508], [-8.426, -1.614, 11.414], [-4.212, 4.46, 11.56], [-5.396, -3.51, 11.776], [-6.911, 2.556, 11.574], [-2.42, 2.633, 11.87], [-8.665, -3.208, 13.53], [-8.127, 0.534, 13.015], [-6.302, 4.484, 13.167], [-6.34, -1.464, 13.043], [-10.408, -0.884, 13.164], [-3.611, 0.805, 13.169], [-4.328, 6.047, 13.865], [-5.852, 1.818, 13.83], [-6.193, -4.11, 14.257], [-0.808, -0.192, 16.351], [-7.547, 0.754, 15.596], [-8.934, -1.445, 15.433], [-7.173, 3.528, 15.414], [-3.1, 1.183, 15.653], [-9.6, 1.744, 16.849], [-2.186, 5.164, 17.521], [-5.422, -1.614, 15.386], [-3.169, 3.897, 15.389], [-7.258, -2.282, 17.17], [-3.841, 2.708, 17.701], [-5.734, -0.872, 18.96], [-11.986, 1.338, 18.234], [-5.36, 0.549, 16.905], [-6.291, 3.911, 17.713], [-8.507, -1.124, 19.123], [-2.088, 0.874, 18.376], [-8.35, 2.862, 18.852], [-2.354, -0.536, 20.466], [-8.528, 1.055, 20.714], [-2.594, 3.771, 19.755], [-8.694, 4.237, 21.132], [-5.686, 0.824, 20.992], [-2.747, 6.565, 20.701], [-4.225, 4.722, 21.553], [-7.224, -1.427, 21.328]]}, "structure_relaxed_in_r2scan": {"lattice_angstrom": [[-4.176, 5.905, 0.0], [-8.351, -5.905, 0.0], [-3.675, 0.287, 38.526]], "species": ["Ga", "Ga", "Ga", "Ga", "Ga", "Ga", "Ga", "Ga", "Ga", "Ga", "Ga", "Ga", "Ga", "Ga", "Ga", "Ga", "Sb", "Sb", "Ga", "Ga", "Ga", "Sb", "As", "As", "As", "Ga", "Ga", "Ga", "Ga", "Ga", "Ga", "Sb", "Sb", "Sb", "As", "Ga", "As", "Ga", "As", "Ga", "Ga", "Sb", "Ga", "Sb", "Ga", "Sb", "As", "Ga", "As", "Ga", "As", "Ga", "Ga", "Sb", "Ga", "Sb", "Ga", "Sb", "As", "Ga", "As", "Ga", "As", "Ga", "Ga", "Sb", "Ga", "Sb", "Ga", "Sb", "As", "As", "As", "Ga", "Ga", "Ga", "Ga", "Ga", "Ga", "Sb", "Sb", "Sb", "Ga", "Ga", "Ga", "Ga", "Ga", "Ga", "Ga", "Ga", "Ga", "Ga", "Ga", "Ga", "Ga", "Ga", "Ga", "Ga", "Ga", "Ga", "Ga", "Ga", "Ga", "Ga", "Ga", "Ga", "Ga", "Ga", "Ga", "Ga", "Ga", "Ga", "Ga", "Ga", "Ga", "Ga", "Ga", "Ga", "Ga", "Ga", "Ga", "Ga", "Ga"], "cartesian_positions_angstrom": [[-9.526, 2.032, -18.11], [-1.663, 2.693, -18.709], [-10.582, 1.045, -15.94], [-8.282, 2.464, -15.42], [-4.633, 2.719, -15.37], [-3.716, 0.347, -15.358], [-8.362, -3.07, -15.193], [-6.438, 0.683, -15.291], [-0.72, 0.375, -15.381], [-9.957, -0.985, -14.498], [-2.301, 2.345, -14.101], [-7.443, -0.971, -13.672], [-6.123, -3.092, -13.794], [-4.2, 4.623, -13.625], [-6.356, 3.033, -13.529], [-4.163, -1.316, -13.522], [-10.374, 1.413, -11.564], [-2.097, 1.508, -11.569], [-8.252, -0.157, -11.442], [-4.182, 5.785, -11.434], [-4.161, -0.104, -11.365], [-6.22, 1.519, -11.403], [-8.313, -1.499, -9.373], [-4.172, -1.463, -9.318], [-4.16, 4.473, -9.334], [-6.226, -2.874, -9.454], [-2.084, 3.097, -9.453], [-6.244, 3.119, -9.347], [-8.338, -0.11, -7.301], [-4.171, -0.082, -7.268], [-4.166, 5.836, -7.27], [-2.086, 1.502, -7.35], [-10.419, 1.484, -7.331], [-6.26, 1.485, -7.304], [-8.351, -1.476, -5.22], [-10.439, -2.85, -5.22], [-4.176, -1.476, -5.22], [-6.264, -2.85, -5.22], [-4.176, 4.429, -5.22], [-6.264, 3.055, -5.22], [-8.351, -0.103, -3.132], [-2.088, 1.476, -3.132], [-4.176, -0.103, -3.132], [-10.439, 1.476, -3.132], [-4.176, 5.803, -3.132], [-6.264, 1.476, -3.132], [-8.351, -1.476, -1.044], [-10.439, -2.85, -1.044], [-4.176, -1.476, -1.044], [-6.264, -2.85, -1.044], [-4.176, 4.429, -1.044], [-6.264, 3.055, -1.044], [-8.351, -0.103, 1.044], [-2.088, 1.476, 1.044], [-4.176, -0.103, 1.044], [-10.439, 1.476, 1.044], [-4.176, 5.803, 1.044], [-6.264, 1.476, 1.044], [-8.351, -1.476, 3.132], [-10.439, -2.85, 3.132], [-4.176, -1.476, 3.132], [-6.264, -2.85, 3.132], [-4.176, 4.429, 3.132], [-6.264, 3.055, 3.132], [-8.351, -0.103, 5.22], [-2.088, 1.476, 5.22], [-4.176, -0.103, 5.22], [-10.439, 1.476, 5.22], [-4.176, 5.803, 5.22], [-6.264, 1.476, 5.22], [-8.348, -1.552, 7.208], [-4.19, -1.455, 7.294], [-4.195, 4.456, 7.306], [-6.286, 3.086, 7.296], [-2.12, 3.062, 7.312], [-6.239, -2.88, 7.348], [-4.16, -0.078, 9.362], [-8.376, -0.24, 9.26], [-4.252, 5.746, 9.446], [-6.318, 1.432, 9.337], [-10.45, 1.388, 9.46], [-2.088, 1.536, 9.443], [-4.212, -1.164, 11.56], [-8.402, -1.578, 11.394], [-4.176, 4.398, 11.542], [-5.456, -3.494, 11.755], [-6.965, 2.52, 11.599], [-2.393, 2.584, 11.871], [-8.625, -3.286, 13.474], [-8.145, 0.534, 13.05], [-6.265, 4.444, 13.181], [-6.355, -1.468, 13.09], [-10.374, -0.86, 13.095], [-3.525, 0.8, 13.329], [-4.284, 5.965, 13.967], [-5.841, 1.757, 13.789], [-6.115, -4.072, 14.312], [-0.611, -0.28, 16.481], [-7.55, 0.805, 15.592], [-8.696, -1.534, 15.416], [-7.16, 3.505, 15.399], [-2.926, 1.227, 15.763], [-9.593, 1.679, 16.885], [-2.13, 5.144, 17.465], [-5.428, -1.603, 15.419], [-2.903, 3.844, 15.304], [-7.188, -2.335, 17.341], [-4.116, 2.814, 17.488], [-5.797, -0.744, 18.953], [-11.929, 1.272, 18.314], [-5.341, 0.599, 16.875], [-6.494, 4.086, 17.768], [-8.576, -1.101, 19.177], [-2.062, 0.984, 18.322], [-8.542, 2.967, 18.833], [-2.281, -0.491, 20.406], [-8.582, 1.107, 20.64], [-2.667, 3.585, 19.492], [-8.657, 4.402, 21.153], [-5.798, 0.883, 21.006], [-2.767, 6.568, 20.763], [-4.12, 4.597, 21.388], [-7.209, -1.425, 21.365]]}}, {"contact_face": "(111)", "contact_strains_percent": [-0.1, -5.7], "area_angstrom2": 98.6, "formula": "As24Ga109Sb25", "electron_barrier_eV": 0.38, "hole_barrier_eV": 0.03, "interface_energy_J_per_m2": 0.55, "k_mesh": [4, 2, 1], "largest_force_eV_per_angstrom": 0.061, "relaxation_settled": true, "thickest_mixed_layer_angstrom": 0.0, "contact_atoms": 60, "contact_atoms_over_3.6_angstrom_from_the_semiconductors": 42, "structure_from_the_learned_potential": {"lattice_angstrom": [[-8.351, 0.0, 0.0], [-4.176, -11.811, 0.0], [2.265, -4.861, 37.794]], "species": ["Ga", "Ga", "Ga", "Ga", "Ga", "Ga", "Ga", "Ga", "Ga", "Ga", "Ga", "Ga", "Ga", "Ga", "Ga", "Ga", "Ga", "Ga", "Sb", "Sb", "Ga", "Ga", "Sb", "Ga", "Ga", "Sb", "As", "As", "As", "As", "Ga", "Ga", "Ga", "Ga", "Ga", "Ga", "Ga", "Ga", "Sb", "Sb", "Sb", "Sb", "As", "Ga", "As", "Ga", "As", "Ga", "As", "Ga", "Ga", "Sb", "Ga", "Sb", "Ga", "Sb", "Ga", "Sb", "As", "Ga", "As", "Ga", "As", "Ga", "As", "Ga", "Ga", "Sb", "Ga", "Sb", "Ga", "Sb", "Ga", "Sb", "As", "Ga", "As", "Ga", "As", "Ga", "As", "Ga", "Ga", "Sb", "Ga", "Sb", "Ga", "Sb", "Ga", "Sb", "As", "As", "As", "As", "Ga", "Ga", "Ga", "Ga", "Ga", "Ga", "Ga", "Sb", "Ga", "Sb", "Sb", "Sb", "As", "As", "Ga", "As", "As", "Ga", "Ga", "Ga", "Ga", "Ga", "Ga", "Ga", "Ga", "Sb", "Ga", "Ga", "Ga", "Ga", "Ga", "Ga", "Ga", "Ga", "Ga", "Ga", "Ga", "Ga", "Ga", "Ga", "Ga", "Ga", "Ga", "Ga", "Ga", "Ga", "Ga", "Ga", "Ga", "Ga", "Ga", "Ga", "Ga", "Ga", "Ga", "Ga", "Ga", "Ga", "Ga", "Ga", "Ga", "Ga", "Ga", "Ga"], "cartesian_positions_angstrom": [[-7.934, -2.546, -17.406], [-2.664, -5.983, -17.561], [-6.537, -8.14, -18.602], [-3.479, 0.218, -15.492], [-8.19, -3.629, -15.119], [-5.628, -3.941, -16.17], [-4.32, -9.025, -15.153], [-7.355, -6.298, -15.15], [-0.804, 0.149, -15.26], [-1.896, -5.386, -15.138], [-6.472, -9.61, -14.126], [-10.45, -9.42, -13.922], [-3.371, -7.063, -13.554], [-4.164, -1.339, -13.547], [-8.26, -1.478, -13.525], [-9.054, -7.231, -13.448], [-6.07, -2.939, -13.773], [-2.16, -2.882, -14.001], [-6.264, -10.335, -11.575], [-10.452, -10.382, -11.468], [-4.078, -5.984, -11.431], [-8.416, -5.964, -11.41], [-2.087, -4.254, -11.602], [-4.155, -0.13, -11.389], [-8.368, -0.183, -11.413], [-6.23, -4.485, -11.592], [-4.157, -7.349, -9.372], [-4.172, -1.479, -9.332], [-8.337, -1.487, -9.321], [-8.359, -7.342, -9.354], [-6.256, -8.709, -9.482], [-10.441, -8.724, -9.42], [-2.082, -2.817, -9.408], [-6.251, -2.88, -9.466], [-4.175, -5.997, -7.288], [-4.172, -0.084, -7.288], [-8.348, -0.086, -7.286], [-8.349, -5.994, -7.278], [-6.258, -10.305, -7.361], [-10.437, -10.316, -7.321], [-2.083, -4.426, -7.321], [-6.267, -4.42, -7.33], [-8.351, -7.381, -5.22], [-10.439, -8.755, -5.22], [-4.176, -7.381, -5.22], [-6.264, -8.755, -5.22], [-4.176, -1.476, -5.22], [-6.264, -2.85, -5.22], [-8.351, -1.476, -5.22], [-2.088, -2.85, -5.22], [-8.351, -6.008, -3.132], [-10.439, -10.334, -3.132], [-4.176, -6.008, -3.132], [-6.264, -10.334, -3.132], [-4.176, -0.103, -3.132], [-6.264, -4.429, -3.132], [-8.351, -0.103, -3.132], [-2.088, -4.429, -3.132], [-8.351, -7.381, -1.044], [-10.439, -8.755, -1.044], [-4.176, -7.381, -1.044], [-6.264, -8.755, -1.044], [-4.176, -1.476, -1.044], [-6.264, -2.85, -1.044], [-8.351, -1.476, -1.044], [-2.088, -2.85, -1.044], [-8.351, -6.008, 1.044], [-10.439, -10.334, 1.044], [-4.176, -6.008, 1.044], [-6.264, -10.334, 1.044], [-4.176, -0.103, 1.044], [-6.264, -4.429, 1.044], [-8.351, -0.103, 1.044], [-2.088, -4.429, 1.044], [-8.351, -7.381, 3.132], [-10.439, -8.755, 3.132], [-4.176, -7.381, 3.132], [-6.264, -8.755, 3.132], [-4.176, -1.476, 3.132], [-6.264, -2.85, 3.132], [-8.351, -1.476, 3.132], [-2.088, -2.85, 3.132], [-8.351, -6.008, 5.22], [-10.439, -10.334, 5.22], [-4.176, -6.008, 5.22], [-6.264, -10.334, 5.22], [-4.176, -0.103, 5.22], [-6.264, -4.429, 5.22], [-8.351, -0.103, 5.22], [-2.088, -4.429, 5.22], [-4.17, -7.401, 7.275], [-8.354, -1.444, 7.322], [-4.161, -1.464, 7.307], [-8.348, -7.427, 7.261], [-2.078, -2.839, 7.302], [-6.249, -8.779, 7.324], [-10.442, -8.788, 7.338], [-6.264, -2.835, 7.315], [-4.204, -5.999, 9.32], [-8.35, -0.082, 9.424], [-4.146, -0.093, 9.395], [-2.079, -4.484, 9.323], [-8.319, -6.017, 9.288], [-10.413, -10.339, 9.464], [-6.259, -10.3, 9.478], [-6.267, -4.392, 9.428], [-4.204, -7.342, 11.398], [-8.366, -1.506, 11.485], [-2.062, -2.943, 11.408], [-4.136, -1.537, 11.422], [-8.328, -7.321, 11.373], [-6.287, -8.719, 11.62], [-10.445, -8.678, 11.504], [-6.267, -2.882, 11.626], [-4.157, -5.947, 13.417], [-0.596, -0.591, 13.762], [-6.173, -4.39, 13.624], [-3.496, -0.598, 13.632], [-8.203, -5.95, 13.429], [-2.014, -4.436, 13.588], [-10.618, -9.606, 13.729], [-6.272, -10.207, 13.611], [-4.979, -2.378, 14.9], [-8.527, -10.301, 14.959], [-3.455, -7.654, 15.262], [-2.011, -2.292, 15.172], [-9.1, -7.741, 14.903], [-3.667, -2.984, 17.186], [-5.989, -6.53, 15.194], [-6.501, -0.27, 14.896], [-6.567, -4.137, 16.346], [-10.05, -7.188, 17.255], [-4.254, -10.161, 15.272], [-2.552, -0.677, 17.847], [-8.533, -5.195, 17.969], [-7.391, -7.548, 17.084], [-9.126, -11.199, 17.293], [-8.65, -2.693, 17.031], [-2.914, -5.1, 18.327], [-6.466, -10.226, 16.59], [-6.107, -1.724, 17.529], [-5.794, -5.32, 18.597], [-10.1, -9.205, 18.723], [0.721, 0.6, 17.476], [-3.466, -2.111, 19.898], [-4.446, -7.428, 17.734], [-7.91, -5.882, 20.411], [-4.296, -9.59, 19.36], [-2.007, 0.219, 20.38], [-5.299, -3.792, 20.592], [-1.21, -3.6, 19.886], [-3.178, -6.09, 20.708], [-6.882, -9.264, 18.956], [-6.088, -1.19, 20.206], [-9.27, -7.982, 21.194], [-2.507, -11.235, 22.208], [-2.063, -1.95, 22.252], [-4.155, -4.863, 22.809]]}, "structure_relaxed_in_r2scan": {"lattice_angstrom": [[-8.351, 0.0, 0.0], [-4.176, -11.811, 0.0], [2.302, -4.787, 38.014]], "species": ["Ga", "Ga", "Ga", "Ga", "Ga", "Ga", "Ga", "Ga", "Ga", "Ga", "Ga", "Ga", "Ga", "Ga", "Ga", "Ga", "Ga", "Ga", "Sb", "Sb", "Ga", "Ga", "Sb", "Ga", "Ga", "Sb", "As", "As", "As", "As", "Ga", "Ga", "Ga", "Ga", "Ga", "Ga", "Ga", "Ga", "Sb", "Sb", "Sb", "Sb", "As", "Ga", "As", "Ga", "As", "Ga", "As", "Ga", "Ga", "Sb", "Ga", "Sb", "Ga", "Sb", "Ga", "Sb", "As", "Ga", "As", "Ga", "As", "Ga", "As", "Ga", "Ga", "Sb", "Ga", "Sb", "Ga", "Sb", "Ga", "Sb", "As", "Ga", "As", "Ga", "As", "Ga", "As", "Ga", "Ga", "Sb", "Ga", "Sb", "Ga", "Sb", "Ga", "Sb", "As", "As", "As", "As", "Ga", "Ga", "Ga", "Ga", "Ga", "Ga", "Ga", "Sb", "Ga", "Sb", "Sb", "Sb", "As", "As", "Ga", "As", "As", "Ga", "Ga", "Ga", "Ga", "Ga", "Ga", "Ga", "Ga", "Sb", "Ga", "Ga", "Ga", "Ga", "Ga", "Ga", "Ga", "Ga", "Ga", "Ga", "Ga", "Ga", "Ga", "Ga", "Ga", "Ga", "Ga", "Ga", "Ga", "Ga", "Ga", "Ga", "Ga", "Ga", "Ga", "Ga", "Ga", "Ga", "Ga", "Ga", "Ga", "Ga", "Ga", "Ga", "Ga", "Ga", "Ga", "Ga"], "cartesian_positions_angstrom": [[-8.19, -2.726, -17.372], [-2.616, -6.158, -17.54], [-6.472, -8.537, -18.79], [-3.64, 0.279, -15.427], [-8.171, -3.746, -15.028], [-5.7, -3.747, -16.243], [-4.232, -9.058, -15.187], [-7.356, -6.28, -15.412], [-0.902, 0.133, -15.253], [-2.061, -5.418, -15.13], [-6.362, -9.685, -14.066], [-10.402, -9.405, -13.949], [-3.394, -7.112, -13.506], [-4.092, -1.396, -13.552], [-8.342, -1.493, -13.522], [-9.012, -7.122, -13.52], [-6.086, -2.869, -13.756], [-2.139, -2.963, -13.917], [-6.238, -10.337, -11.515], [-10.412, -10.405, -11.5], [-4.088, -5.99, -11.408], [-8.4, -5.945, -11.427], [-2.09, -4.259, -11.531], [-4.116, -0.162, -11.397], [-8.35, -0.189, -11.403], [-6.224, -4.457, -11.598], [-4.152, -7.35, -9.352], [-4.183, -1.467, -9.315], [-8.321, -1.48, -9.311], [-8.357, -7.338, -9.376], [-6.257, -8.685, -9.455], [-10.43, -8.732, -9.451], [-2.086, -2.78, -9.373], [-6.243, -2.875, -9.45], [-4.168, -5.993, -7.276], [-4.176, -0.072, -7.273], [-8.336, -0.075, -7.276], [-8.347, -5.996, -7.282], [-6.257, -10.305, -7.356], [-10.432, -10.304, -7.334], [-2.082, -4.423, -7.322], [-6.258, -4.427, -7.327], [-8.351, -7.381, -5.22], [-10.439, -8.755, -5.22], [-4.176, -7.381, -5.22], [-6.264, -8.755, -5.22], [-4.176, -1.476, -5.22], [-6.264, -2.85, -5.22], [-8.351, -1.476, -5.22], [-2.088, -2.85, -5.22], [-8.351, -6.008, -3.132], [-10.439, -10.334, -3.132], [-4.176, -6.008, -3.132], [-6.264, -10.334, -3.132], [-4.176, -0.103, -3.132], [-6.264, -4.429, -3.132], [-8.351, -0.103, -3.132], [-2.088, -4.429, -3.132], [-8.351, -7.381, -1.044], [-10.439, -8.755, -1.044], [-4.176, -7.381, -1.044], [-6.264, -8.755, -1.044], [-4.176, -1.476, -1.044], [-6.264, -2.85, -1.044], [-8.351, -1.476, -1.044], [-2.088, -2.85, -1.044], [-8.351, -6.008, 1.044], [-10.439, -10.334, 1.044], [-4.176, -6.008, 1.044], [-6.264, -10.334, 1.044], [-4.176, -0.103, 1.044], [-6.264, -4.429, 1.044], [-8.351, -0.103, 1.044], [-2.088, -4.429, 1.044], [-8.351, -7.381, 3.132], [-10.439, -8.755, 3.132], [-4.176, -7.381, 3.132], [-6.264, -8.755, 3.132], [-4.176, -1.476, 3.132], [-6.264, -2.85, 3.132], [-8.351, -1.476, 3.132], [-2.088, -2.85, 3.132], [-8.351, -6.008, 5.22], [-10.439, -10.334, 5.22], [-4.176, -6.008, 5.22], [-6.264, -10.334, 5.22], [-4.176, -0.103, 5.22], [-6.264, -4.429, 5.22], [-8.351, -0.103, 5.22], [-2.088, -4.429, 5.22], [-4.181, -7.401, 7.271], [-8.348, -1.462, 7.306], [-4.172, -1.473, 7.286], [-8.332, -7.415, 7.26], [-2.081, -2.833, 7.29], [-6.25, -8.788, 7.332], [-10.436, -8.774, 7.332], [-6.265, -2.841, 7.324], [-4.211, -5.987, 9.298], [-8.351, -0.096, 9.401], [-4.137, -0.088, 9.349], [-2.072, -4.488, 9.302], [-8.306, -6.007, 9.281], [-10.421, -10.346, 9.446], [-6.245, -10.312, 9.482], [-6.263, -4.374, 9.458], [-4.187, -7.347, 11.349], [-8.359, -1.496, 11.47], [-2.046, -2.942, 11.377], [-4.1, -1.52, 11.376], [-8.342, -7.337, 11.352], [-6.277, -8.706, 11.601], [-10.452, -8.713, 11.504], [-6.248, -2.858, 11.663], [-4.179, -5.97, 13.392], [-0.631, -0.574, 13.734], [-6.179, -4.382, 13.663], [-3.421, -0.585, 13.568], [-8.218, -5.919, 13.375], [-2.042, -4.434, 13.55], [-10.562, -9.596, 13.786], [-6.212, -10.142, 13.621], [-4.971, -2.275, 14.846], [-8.476, -10.385, 14.973], [-3.287, -7.59, 15.154], [-2.022, -2.333, 15.178], [-8.812, -7.782, 15.007], [-3.798, -3.063, 17.064], [-6.13, -6.617, 15.144], [-6.683, -0.331, 14.994], [-6.379, -4.215, 16.399], [-10.1, -7.21, 17.288], [-4.288, -10.058, 15.345], [-2.116, -0.908, 17.697], [-8.56, -5.188, 18.202], [-7.442, -7.594, 17.354], [-9.439, -11.084, 17.262], [-8.549, -2.898, 16.938], [-2.937, -5.098, 18.305], [-6.592, -10.327, 16.744], [-6.175, -1.691, 17.505], [-5.797, -5.465, 18.701], [-9.773, -9.143, 18.926], [0.358, 0.714, 17.671], [-3.791, -2.025, 19.55], [-4.642, -7.535, 17.425], [-7.975, -5.749, 20.653], [-4.077, -9.201, 19.389], [-2.026, -0.326, 20.53], [-5.381, -3.793, 20.721], [-1.523, -3.545, 20.144], [-3.481, -5.883, 20.712], [-6.826, -9.447, 19.176], [-6.164, -1.121, 20.42], [-9.183, -8.06, 21.416], [-2.457, -11.154, 22.415], [-1.884, -1.876, 22.637], [-4.136, -4.848, 23.05]]}}], "notes_on_the_results": {"notes": ["in cells 2, 3 and 4 the thin contact has sheared, changed its structure or lost its order, as most atoms in its middle have left its crystal's sites, and the interface energy includes what that gained"]}, "run_times": ["structure search with the learned potential PET-MAD, 8 runs (123 to 170 atoms): 455 to 902 s each on 16 vCPUs (AMD EPYC, Intel Xeon).", "r²SCAN relaxation in our DFT code, 4 runs (123 to 163 atoms): 164 to 416 s each on 16 vCPUs (AMD EPYC, Intel Xeon).", "r²SCAN single point in our DFT code (124 atoms): 1,620 s on 16 vCPUs (AMD EPYC).", "r²SCAN single point in our DFT code, 2 runs (158 to 163 atoms): 91 to 112 s each on 60 vCPUs (Intel Xeon).", "r²SCAN single point in our DFT code (123 atoms): 214 s on 16 vCPUs (AMD EPYC)."]}